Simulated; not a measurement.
{"formula": "Tl3CrF6", "space_group": "P2_1/c", "property": "effective masses", "method": {"name": "r²SCAN+U without spin–orbit coupling or phonons, as the bare bands' conductivity masses, averaged over each edge's carriers at 300 K", "program": "The DFT code and BoltzTraP2 26.3.1"}, "notes": ["A carrier's mass is the harmonic mean over directions.", "The distance to the next band is the least at one k-point, among the states within 0.1 eV of the edge.", "A density-of-states mass is that of one band with both spins which would hold as many carriers.", "Spin–orbit coupling on its heavy atoms can change the masses markedly.", "The moments are held in their order, which a real crystal may have lost at 300 K. Another order, even of nearly the same energy, can halve or double a heavy mass.", "These masses can depend strongly on the U, and with the same U two codes differed by a quarter in one of our tests. Real carriers in such a crystal may hop as small polarons, which are left out.", "Coordinates of k are in the reciprocal axes of the conventional cell.", "The remaining notes are on the crystal's structure and ground state.", "In our tests on five chlorides and bromides, the gap in r²SCAN with a U was up to 1.5 eV too narrow. We have tested no fluoride, whose gap may be several eV too narrow.", "With spin–orbit coupling a gap in r²SCAN+U is usually too narrow, so it needn't be nearer the real one than the gap without.", "r²SCAN+U can choose the wrong magnetic order, or give one to a crystal that really has none."], "caution": "Some of these results are doubtful; see the notes after them.", "values": {"electron_mass_mₑ": 0.65, "electron_masses_by_direction_mₑ": {"at 16° from the normal to the ab plane": 0.54, "at 16° from a": 0.63, "along b": 0.81}, "electron_density_of_states_mass_mₑ": 0.78, "effective_density_of_conduction_states_at_300_K_per_cm3": 1.7e+19, "conduction_bottom_at": "near k = (0.5, 0.43, 0)", "distance_to_the_next_conduction_band_of_its_spin_eV": 0.0, "distance_to_the_conduction_bottom_of_the_other_spin_eV": 0.14, "hole_mass_mₑ": 5.6, "hole_masses_by_direction_mₑ": {"at 11° from the normal to the bc plane": 4.4, "along b": 6.2, "at 11° from c": 6.7}, "hole_density_of_states_mass_mₑ": 4.5, "effective_density_of_valence_states_at_300_K_per_cm3": 2.4e+20, "valence_top_at": "zone-boundary point k = (0.5, 0.5, −0.5)", "distance_to_the_next_valence_band_of_its_spin_eV": 0.0, "distance_to_the_valence_top_of_the_other_spin_eV": 0.83}, "structure": {"cell": {"a": 5.907, "b": 6.792, "c": 10.654, "beta": 122.13}, "sites": [["Tl", "2a", 0, 0, 0], ["Tl", "4e", 0.25, 0.034, 0.7395], ["Cr", "2d", 0.5, 0, 0.5], ["F", "4e", 0.227, 0.653, 0.0013], ["F", "4e", 0.2522, 0.068, 0.2963], ["F", "4e", 0.3837, 0.2225, 0.5621]], "relaxed_in": "r²SCAN+U (U = 1 eV on Cr)", "starting_structure": "a guess, made by putting other elements into another crystal's structure, and relaxing or resizing it with learned potentials"}, "ground_state": {"method": "r²SCAN+U", "program": "dft", "energy_above_hull_meV_per_atom": 0, "magnetic_order": "ferromagnetic", "kind_of_order_is_decided_in_this_method": false}, "notes_on_the_results": {"notes": ["Two bands of one spin meet at the valence top, to within 5 meV.", "The remaining notes are on the crystal's structure and ground state.", "The magnetic order is undecided, since the lowest states are too close to rank with confidence.", "The gap depends on the order: in r²SCAN+U and on the same k-points, another state, with opposed spins and no net moment, has a gap that is 0.12 eV wider."], "on_the_method": {"known_error": "We have no test on magnets or on bands as narrow as its holes', whose masses depend strongly on the functional and the U, and whose real carriers often hop as small polarons."}}, "run_times": {"this_property": ["r²SCAN+U single point with band energies, 6 runs (20 atoms, 120 k-points, spin-polarised): from 34 s (bands at 45 k-points) to 1.8 min (bands at 320 k-points) on 16 vCPUs, summing to 6.2 min.", "BoltzTraP2, band interpolation and Boltzmann transport (20 atoms, 11 bands, 675 irreducible k-points): 21 s on 4 vCPUs (AMD EPYC).", "Together these used 1.7 vCPU-hours."]}}